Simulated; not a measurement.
{"formula": "Sc4C2As", "space_group": "Cmcm", "property": "altermagnetism and spin splitting", "method": {"name": "r²SCAN", "program": "dft", "known_error": "Its classing of a given order agreed with a second analysis for all 137 antiferromagnets in our tests, so it is as sure as the calculated order and structure."}, "notes": ["The remaining notes are on the crystal's structure and ground state.", "r²SCAN can give a metal moments that are too large, or that the real one lacks, and can choose the wrong order."], "caution": "The crystal's structure or ground state is in some doubt; see the notes after the results.", "structure": {"cell": {"a": 3.494, "b": 11.178, "c": 11.552}, "sites": [["Sc", "4a", 0, 0, 0], ["Sc", "4c", 0, 0.4307, 0.25], ["Sc", "8f", 0, 0.2626, 0.606], ["C", "8f", 0, 0.3656, 0.0599], ["As", "4c", 0, 0.1117, 0.25]], "relaxed_in": "r²SCAN", "starting_structure": "a calculated one from the Open Quantum Materials Database"}, "values": {"is_altermagnet": false, "largest_spin_moment_within_a_sphere_μB": 0.17}, "ground_state": {"method": "r²SCAN", "program": "dft", "energy_above_hull_meV_per_atom": 0, "magnetic_order": "antiferromagnetic", "kind_of_order_is_decided_in_this_method": false}, "notes_on_the_results": {"notes": ["In the calculated order, spins are parallel out to 5.86 Å, and opposed in all of the Sc2–Sc2 pairs at 5.98 Å and in all at 6.93 Å. An element's sites are numbered as they come in the structure. The real crystal's pattern can be another.", "It isn't an altermagnet, since an inversion takes one spin's atoms to the other's, which makes the two spins' bands the same at every k-point. None of the orders that were searched is one.", "The remaining notes are on the crystal's structure and ground state.", "The magnetic order is undecided, since the lowest states are too close to rank with confidence."]}}